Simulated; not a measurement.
{"formula": "Ag3Sn", "space_group": "Fm-3m", "property": "orbital make-up of the electronic states", "method": {"name": "r²SCAN, with Löwdin's projections of the states", "program": "our DFT code", "known_error": "In our tests on 61 crystals, our DFT code and VASP agreed within 0.05 eV on a centre and 1 point on a share nine times in ten, but another choice of orbitals often changes a share by 10 to 60% of itself, and typically moves a centre by 0.1 eV, or by 0.3 for an early metal's d and 0.7 for a metal's p."}, "notes": ["Our DFT code projects the states on free atoms' orbitals, made orthogonal by Löwdin's method, and our own script averages over energy, so counts and shares are approximate.", "A shell's centre is the mean energy of the middle 80% of its filled states, over all its element's atoms, and its marks are the means around their 10% and 90% points. Its count includes its share of the bonds, so a formally empty shell has one too.", "Energies are from the Fermi level, and states are counted down to −12 eV, or −17 for Sn 5s and Sn 5p. A shell may have gaps between its marks, so its centre is a mean and needn't be a level. Weight in a distant band can pull a mark far out, and the centre too.", "Densities of states are of both spins, and are converged to about 5%, except beside narrow peaks and in dips. Those at the Fermi level are averaged over about 0.1 eV, so beside a steep edge they take in its tail.", "The rest of the states lies in shells that aren't named, such as most elements' outer s, or in no orbital, as between the atoms. Most metals' empty p shells aren't projected on, so their neighbours' counts and shares take in part of that weight.", "These states are calculated without spin–orbit coupling, which would split Sn 5p.", "The remaining notes are on the crystal's structure and ground state.", "r²SCAN puts grey tin, the reference for Sn, about 0.1 eV per atom too far below white tin, the metal (against the real difference in Mehl et al., arXiv:2010.07168). So a metal's formation energy can be about 0.1 eV too high for each Sn atom, as our fit to measured intermetallics also finds, with a wide scatter. That changes its energy above the hull only where elemental Sn is a competing phase."], "caution": "The crystal's structure or ground state is in some doubt; see the notes after the results.", "structure": {"cell": {"a": 6.723}, "sites": [["Ag", "4a", 0, 0, 0], ["Ag", "8c", 0.25, 0.25, 0.25], ["Sn", "4b", 0.5, 0.5, 0.5]], "relaxed_in": "r²SCAN", "starting_structure": "a calculated one from the Alexandria database"}, "values": {"filled_shells": {"Ag 4d": {"electrons_per_atom": 9.8, "centre_eV": -5.17, "lower_mark_eV": -6.2, "upper_mark_eV": -4.0}, "Sn 5s": {"electrons_per_atom": 1.7, "centre_eV": -7.55, "lower_mark_eV": -9.5, "upper_mark_eV": -1.6}, "Sn 5p": {"electrons_per_atom": 3.3, "centre_eV": -3.35, "lower_mark_eV": -6.5, "upper_mark_eV": -0.6}}, "states_at_the_fermi_level_per_eV_per_atom": 0.22, "mean_states_per_eV_per_atom_in_ranges_from_the_fermi_level": {"−1.5 to 0 eV": 0.28, "−0.3 to 0 eV": 0.24, "0 to 0.3 eV": 0.21, "0 to 1.5 eV": 0.24}, "shares_at_the_fermi_level_percent": {"Sn 5p": 52, "Ag 4d": 13, "Sn 5s": 8, "the rest": 27}, "states_at_the_fermi_level_per_eV_per_atom_of_its_element": {"Ag 4d": 0.039, "Sn 5s": 0.069, "Sn 5p": 0.46}}, "ground_state": {"method": "r²SCAN", "program": "our DFT code", "energy_above_hull_meV_per_atom": 55, "magnetic_order": "none"}, "notes_on_the_results": {"notes": ["Within 1.5 eV of the Fermi level the density of states, per eV and atom and averaged over about 0.1 eV, is highest (0.39) at the upper end of that range. Within 1.5 eV of the Fermi level it is lowest (0.20) at +0.35 eV.", "The remaining notes are on the crystal's structure and ground state.", "Another structure of this formula, one built by analogy in space group Cmcm, lies 37 meV per atom below the crystal.", "Another structure of this formula, a measured one (COD 9011118) in space group Pmmn, lies 35 meV per atom below the crystal."]}, "run_times": {"this_property": ["Our DFT code, r²SCAN single point with density of states (4 atoms, 9×9×9 k-mesh, 17×17×17 k-mesh for the density of states): 11 s on 4 vCPUs (AMD EPYC)."]}}